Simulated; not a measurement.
{"material": "amorphous SiO₂/largely crystalline HfO₂ with an oxide layer of 50% V and 50% W", "family": "dipole layers between amorphous silica and largely crystalline hafnia", "design": {"dopant": "V", "codopant": "W", "share": 50}, "added_cations_1e14_per_cm2": {"V": 3.63, "W": 3.63}, "method": "Learned potentials made this structure. NEP89 quenched the two films, and PET-MAD relaxed them, and then, with every mass set to 25 u, melted the middle of the stack at 5000 K, held it at 3200 K for 4.5 ps, cooled it to 1400 K in 9 ps and then to 100 K, and relaxed it. r²SCAN at 500 eV (PAW, Γ point, dipole correction) then relaxed it for up to 12 steps, towards 0.12 eV/Å. Atoms tagged 0 stayed where the potentials put them, and those tagged 2 moved as one body. The undoped stacks' and crystalline oxides' values were calculated beforehand in the DFT code, with the same PAW files. A threshold shift is the vacuum step of a blank, which is the same stack with a layer of HfO₂, less this stack's. Each film's order is measured by the strongest Bragg peak of its outermost 12 cations, which is 1 in a perfect crystal. With only that many atoms, even a glass has a sizeable peak by chance. They are mostly atoms that are held during the melt, so either film can be less ordered nearer the layer. A cell counts only if a chain of bonds to oxygen joins the silica to the hafnia. By our own rule, a bond is within 1.25 times the sum of two covalent radii, or 3.1 Å for Ag, Cd, Hg, Tl, Pb, Bi and Po. This test wasn't applied to the blank's cells, or to those of the check against measurements.", "check_against_measurements": "This method missed its check: for six elements, differences between mean shifts were 0.32 V off, where 0.25 was allowed and predicting no change gives 0.44. That supports a large change's direction, and not its size. The other quantities are unchecked. No measured shift was compared for V. No measured shift was compared for W.", "limits": "There is no silicon channel, gate metal or fixed charge, and the layer was put at the interface by hand. The potentials have no explicit long-range electrostatics. PET-MAD's energies favour large dipoles more than r²SCAN's do, so it probably exaggerates differences between layers. The slab's free faces can set its gap. The melt's height is fixed by an assumed volume for each oxide, which the added thickness mostly repeats.", "zero_of_the_shifts": "The blank only adds HfO₂ to HfO₂, which should shift nothing, yet its vacuum step lies 0.26 ± 0.05 V from that of the stack with no layer, for an unknown cause. So the zero of these shifts is unsure by about that much, and those from the blank were mostly more negative than the measured ones. This layer's mean shift is negative from the blank and positive from the stack with no layer, so the calculation doesn't show which way it moves a threshold.", "threshold_shift_of_all_cells_V": {"mean": -0.227, "standard_error": 0.069, "cells": 107, "mean_from_the_stack_with_no_layer": 0.031}, "r2SCAN": {"vacuum_step_hafnia_less_silica_eV": -0.997, "slab_gap_eV": 1.867, "highest_filled_state_shares": {"O": 0.94, "Si": 0.0, "Hf": 0.06, "V": 0.0, "W": 0.0}, "lowest_empty_state_shares": {"O": 0.26, "Si": 0.01, "Hf": 0.01, "V": 0.72, "W": 0.01}, "threshold_shift_V": -0.27, "largest_force_left_eV_per_angstrom": 0.099, "dopants": {"V": {"effective_coordination_number": 3.78, "oxygen_bond_angstrom": 1.709, "share_of_its_oxygens_on_Si": 0.27, "share_of_its_oxygens_on_Hf": 0.4}, "W": {"effective_coordination_number": 4.47, "oxygen_bond_angstrom": 1.824, "share_of_its_oxygens_on_Si": 0.18, "share_of_its_oxygens_on_Hf": 0.35}}, "strongest_Bragg_peak_of_the_outermost": {"Hf": 1.0, "Si": 0.6}, "fewest_bonds_to_cut_to_part_the_films": 6, "Si_O_Si_bridges": 44, "oxygens_on_one_Si": 8, "O_O_bonds": 0}, "structure_from_the_learned_potentials": {"cell_angstrom": [10.5, 10.5, 30.0], "elements": "O O Si O O O O O O Si Si O Si Si Si O O O Si O O O Si O O O Si Si O O Si O O O Si O Si O O Si O O O O O Si O Si O Si Si O O Si Si Si O O O O O Si O O O O Si Si O O O O Hf O O Hf Hf O O Hf O O O Hf O O O O O O O O O Hf O O O Hf Hf O O Hf O Hf O O Hf O Hf O Hf O O O Hf O Hf Hf O O O O O Hf Hf O Hf Hf Hf Hf O O O O O O Hf O O O O Hf O O O O O O O O O O V O O O O V O O W W V O O O V W O O O O W O", "tags": "011110111000001011111011111000010110111000100010011000110110111011010101211221211111222112112222112221111222212121111222221121121111112211222222111111111111111111111111111111", "positions_angstrom": [[4.499, 5.243, 7.907], [1.932, 2.834, 9.704], [4.315, 3.392, 12.6], [9.395, 6.339, 13.526], [3.652, 9.446, 11.996], [5.368, 9.921, 7.737], [10.223, 6.281, 16.205], [9.785, 0.169, 10.097], [9.278, 5.544, 10.975], [0.792, 3.009, 8.558], [7.914, 2.068, 6.283], [8.447, 5.785, 8.416], [2.76, 0.124, 5.543], [0.438, 2.083, 5.773], [8.71, 6.584, 9.842], [2.792, 8.955, 5.129], [2.87, 2.684, 12.274], [9.628, 7.93, 9.751], [9.945, 5.218, 12.425], [7.36, 7.241, 10.455], [1.32, 8.813, 10.544], [0.823, 3.657, 5.388], [4.002, 8.087, 12.741], [6.022, 1.082, 9.724], [9.811, 9.181, 12.198], [6.123, 0.504, 12.262], [1.781, 2.177, 11.202], [3.788, 9.513, 7.93], [1.086, 4.467, 7.839], [6.609, 2.054, 5.278], [2.963, 7.455, 5.96], [4.76, 7.398, 9.617], [4.731, 3.863, 5.653], [5.448, 2.886, 11.546], [4.293, 5.812, 9.397], [4.02, 1.155, 5.124], [2.562, 5.68, 11.781], [1.06, 5.188, 12.158], [2.724, 7.162, 12.388], [8.201, 5.135, 6.96], [9.337, 1.757, 5.53], [6.716, 5.608, 6.39], [0.199, 2.242, 11.57], [8.079, 3.522, 6.987], [2.84, 0.066, 7.162], [6.01, 0.874, 8.153], [5.52, 5.327, 10.409], [5.057, 2.26, 5.811], [9.622, 5.495, 6.189], [9.543, 1.75, 10.517], [6.436, 1.659, 11.163], [3.342, 8.028, 7.437], [1.396, 0.926, 5.083], [5.08, 5.308, 6.378], [2.638, 9.725, 10.775], [5.845, 6.906, 10.764], [7.493, 1.018, 7.474], [2.032, 0.634, 11.087], [3.807, 4.938, 12.508], [1.676, 6.366, 5.977], [2.86, 5.589, 10.158], [9.507, 9.847, 13.649], [8.041, 1.991, 11.093], [4.261, 6.503, 5.58], [3.515, 9.768, 9.466], [9.469, 3.829, 13.139], [0.707, 5.04, 6.326], [10.236, 9.176, 10.63], [0.707, 1.94, 7.355], [9.833, 2.77, 9.272], [5.08, 1.998, 7.424], [5.412, 7.451, 12.229], [9.041, 4.648, 23.378], [5.554, 10.364, 21.136], [9.174, 10.142, 21.286], [3.79, 2.061, 24.484], [7.29, 2.062, 24.486], [6.915, 2.408, 19.892], [5.538, 6.01, 24.859], [2.057, 8.882, 19.424], [1.991, 10.088, 21.205], [2.474, 2.276, 17.912], [9.018, 7.416, 20.945], [4.72, 4.266, 15.781], [0.286, 8.784, 23.102], [9.042, 3.205, 24.908], [3.789, 8.783, 23.099], [0.644, 7.445, 18.763], [1.618, 4.988, 17.954], [3.793, 6.062, 22.9], [9.017, 2.173, 21.341], [0.86, 0.657, 16.628], [7.284, 8.782, 23.101], [9.034, 9.896, 23.386], [7.287, 6.063, 22.9], [9.035, 0.762, 24.858], [3.734, 7.68, 19.3], [0.144, 6.4, 20.835], [5.537, 9.9, 23.388], [7.294, 3.533, 23.092], [2.038, 3.203, 24.902], [0.19, 1.09, 20.761], [2.854, 3.848, 15.833], [5.579, 3.839, 19.306], [9.066, 4.863, 21.3], [0.29, 6.064, 22.899], [5.542, 4.65, 23.377], [5.538, 0.765, 24.865], [0.286, 7.307, 24.488], [1.888, 7.482, 20.95], [3.788, 7.308, 24.488], [7.168, 9.76, 19.09], [9.033, 8.451, 24.913], [5.515, 4.968, 21.234], [8.817, 3.455, 19.826], [3.831, 4.967, 19.246], [7.35, 6.32, 20.781], [0.288, 2.06, 24.482], [2.037, 6.008, 24.855], [3.792, 3.532, 23.09], [2.038, 0.761, 24.855], [0.285, 0.813, 22.899], [5.635, 0.142, 15.023], [7.557, 0.657, 20.704], [7.284, 7.307, 24.49], [4.161, 2.555, 19.965], [2.272, 3.527, 19.571], [2.037, 9.895, 23.383], [5.296, 8.998, 19.48], [3.754, 6.271, 20.762], [7.54, 1.973, 14.215], [1.981, 2.103, 21.052], [1.999, 4.935, 21.131], [5.542, 3.538, 17.333], [3.795, 0.813, 22.901], [2.037, 8.45, 24.911], [3.617, 0.912, 20.868], [0.595, 10.379, 19.04], [7.285, 0.813, 22.902], [0.29, 3.533, 23.088], [5.535, 8.454, 24.917], [2.041, 4.647, 23.377], [9.038, 6.01, 24.857], [5.54, 3.207, 24.903], [7.587, 7.268, 18.666], [4.108, 8.395, 14.343], [4.616, 6.252, 16.24], [8.526, 4.009, 15.631], [4.983, 3.309, 14.064], [5.75, 8.622, 17.399], [3.694, 10.217, 19.245], [9.823, 5.323, 18.996], [9.337, 7.203, 15.066], [0.499, 2.856, 15.262], [3.109, 1.179, 15.289], [10.134, 8.699, 14.716], [9.91, 0.85, 13.916], [6.725, 0.447, 13.929], [7.328, 4.878, 19.346], [2.696, 8.589, 17.147], [3.429, 7.593, 15.874], [9.211, 2.75, 14.685], [7.421, 8.478, 17.611], [9.002, 1.243, 19.046], [7.907, 7.536, 15.891], [7.904, 9.641, 13.95], [0.348, 6.012, 17.854], [9.824, 0.455, 17.575], [9.001, 1.561, 16.418], [9.063, 9.382, 17.245], [0.271, 2.947, 19.506], [2.12, 6.729, 15.233], [2.046, 2.179, 16.154], [5.698, 7.52, 20.81]]}, "structure_after_r2SCAN": {"cell_angstrom": [10.5, 10.5, 30.0], "elements": "O O Si O O O O O O Si Si O Si Si Si O O O Si O O O Si O O O Si Si O O Si O O O Si O Si O O Si O O O O O Si O Si O Si Si O O Si Si Si O O O O O Si O O O O Si Si O O O O Hf O O Hf Hf O O Hf O O O Hf O O O O O O O O O Hf O O O Hf Hf O O Hf O Hf O O Hf O Hf O Hf O O O Hf O Hf Hf O O O O O Hf Hf O Hf Hf Hf Hf O O O O O O Hf O O O O Hf O O O O O O O O O O V O O O O V O O W W V O O O V W O O O O W O", "tags": "011110111000001011111011111000010110111000100010011000110110111011010101211221211111222112112222112221111222212121111222221121121111112211222222111111111111111111111111111111", "positions_angstrom": [[4.499, 5.243, 7.907], [1.945, 2.828, 9.684], [4.36, 3.288, 12.504], [9.495, 6.236, 13.42], [3.591, 9.412, 12.041], [5.368, 9.921, 7.737], [10.362, 6.108, 16.092], [9.802, 0.114, 10.053], [9.345, 5.421, 10.929], [0.792, 3.009, 8.558], [7.914, 2.068, 6.283], [8.447, 5.785, 8.416], [2.76, 0.124, 5.543], [0.438, 2.083, 5.773], [8.752, 6.514, 9.85], [2.792, 8.955, 5.129], [2.916, 2.573, 12.219], [9.654, 7.858, 9.682], [10.02, 5.072, 12.374], [7.436, 7.167, 10.534], [1.323, 8.748, 10.53], [0.823, 3.657, 5.388], [4.002, 8.033, 12.726], [6.06, 0.982, 9.729], [9.734, 9.045, 12.098], [6.122, 0.534, 12.316], [1.799, 2.124, 11.157], [3.788, 9.513, 7.93], [1.086, 4.467, 7.839], [6.609, 2.054, 5.278], [2.963, 7.455, 5.96], [4.836, 7.378, 9.598], [4.731, 3.863, 5.653], [5.466, 2.858, 11.392], [4.344, 5.8, 9.399], [4.02, 1.155, 5.124], [2.615, 5.592, 11.758], [1.127, 5.049, 12.107], [2.756, 7.08, 12.343], [8.201, 5.135, 6.96], [9.337, 1.757, 5.53], [6.716, 5.608, 6.39], [0.221, 2.194, 11.536], [8.079, 3.522, 6.987], [2.84, 0.066, 7.162], [6.01, 0.874, 8.153], [5.562, 5.306, 10.413], [5.057, 2.26, 5.811], [9.622, 5.495, 6.189], [9.563, 1.692, 10.49], [6.463, 1.608, 11.148], [3.342, 8.028, 7.437], [1.396, 0.926, 5.083], [5.08, 5.308, 6.378], [2.632, 9.667, 10.768], [5.898, 6.883, 10.764], [7.493, 1.018, 7.474], [2.004, 0.583, 10.98], [3.846, 4.833, 12.493], [1.676, 6.366, 5.977], [2.913, 5.551, 10.14], [9.52, 9.71, 13.557], [8.069, 1.921, 11.088], [4.261, 6.503, 5.58], [3.542, 9.695, 9.481], [9.564, 3.724, 13.183], [0.707, 5.04, 6.326], [10.237, 9.107, 10.563], [0.707, 1.94, 7.355], [9.834, 2.741, 9.263], [5.08, 1.998, 7.424], [5.428, 7.453, 12.204], [9.185, 3.99, 23.209], [5.689, 9.729, 20.976], [9.303, 9.512, 21.108], [3.933, 1.403, 24.314], [7.433, 1.404, 24.316], [7.056, 1.787, 19.716], [5.682, 5.352, 24.689], [2.176, 8.265, 19.288], [2.121, 9.458, 21.049], [2.753, 1.692, 17.715], [9.168, 6.772, 20.785], [4.866, 3.878, 15.702], [0.429, 8.126, 22.933], [9.186, 2.548, 24.738], [3.933, 8.126, 22.93], [0.768, 6.804, 18.67], [1.692, 4.41, 17.729], [3.937, 5.404, 22.731], [9.166, 1.555, 21.169], [1.03, 0.192, 16.442], [7.427, 8.125, 22.931], [9.178, 9.238, 23.216], [7.431, 5.406, 22.731], [9.178, 0.104, 24.688], [3.851, 7.067, 19.148], [0.296, 5.754, 20.674], [5.681, 9.242, 23.219], [7.438, 2.876, 22.922], [2.182, 2.545, 24.732], [0.319, 0.447, 20.595], [3.038, 3.353, 15.709], [5.72, 3.222, 19.15], [9.222, 4.216, 21.127], [0.433, 5.406, 22.729], [5.686, 3.992, 23.207], [5.682, 0.107, 24.695], [0.43, 6.649, 24.319], [2.036, 6.841, 20.823], [3.932, 6.65, 24.319], [7.301, 9.169, 18.933], [9.177, 7.794, 24.743], [5.641, 4.326, 21.061], [8.959, 2.825, 19.633], [3.95, 4.348, 19.05], [7.511, 5.683, 20.628], [0.431, 1.403, 24.313], [2.181, 5.35, 24.685], [3.935, 2.874, 22.921], [2.181, 0.103, 24.686], [0.429, 0.155, 22.73], [5.758, 0.082, 15.113], [7.686, 0.046, 20.558], [7.428, 6.65, 24.32], [4.307, 1.946, 19.839], [2.408, 2.892, 19.378], [2.181, 9.237, 23.214], [5.414, 8.375, 19.31], [3.882, 5.631, 20.586], [7.667, 1.901, 14.273], [2.105, 1.47, 20.846], [2.131, 4.287, 20.945], [5.721, 3.026, 17.167], [3.939, 0.155, 22.732], [2.181, 7.793, 24.742], [3.753, 0.29, 20.704], [0.752, 9.797, 18.847], [7.429, 0.156, 22.732], [0.433, 2.875, 22.919], [5.678, 7.797, 24.748], [2.185, 3.989, 23.207], [9.182, 5.352, 24.687], [5.684, 2.55, 24.734], [7.842, 6.699, 18.394], [4.128, 8.209, 14.346], [4.687, 5.853, 16.1], [8.917, 3.702, 15.832], [5.106, 3.084, 13.913], [5.858, 8.026, 17.268], [3.819, 9.597, 19.092], [9.92, 4.698, 18.81], [9.484, 7.038, 14.966], [0.705, 2.484, 15.166], [3.206, 0.708, 14.97], [10.201, 8.583, 14.588], [9.981, 0.711, 13.755], [6.781, 0.417, 13.965], [7.465, 4.273, 19.185], [2.688, 8.055, 17.064], [3.482, 7.178, 15.746], [9.414, 2.536, 14.669], [7.551, 7.981, 17.469], [9.116, 0.625, 18.9], [7.966, 7.232, 15.641], [7.926, 9.588, 13.932], [0.419, 5.439, 17.686], [9.99, -0.034, 17.414], [9.197, 1.142, 16.311], [9.194, 8.912, 17.075], [0.407, 2.297, 19.25], [2.233, 6.311, 14.991], [2.235, 1.669, 15.975], [5.864, 6.872, 20.586]]}, "notes_on_the_results": {"note": "This is one small cell. Its step scatters from cell to cell by 0.6 to 1.2 V, depending on the layer, so only the mean of many is a prediction. A state's shares are as the DFT code divides it among the atoms, and another division would give other shares. In 26 of the 107 cells in the mean, cutting 3 bonds or fewer would part the two films. The other 81 have a mean shift of −0.27 ± 0.08 V."}, "run_times": ["melt and quench of 2 cells with the learned potential PET-MAD, 64 runs (174 atoms): 2,150 to 5,982 s each on 4 vCPUs (AMD EPYC, Intel Xeon).", "r²SCAN relaxation, 128 runs (174 atoms): 134 to 1,128 s each on 16 vCPUs (AMD EPYC, Intel Xeon).", "HSE06 single point (174 atoms): 727 s on 16 vCPUs (AMD EPYC)."]}